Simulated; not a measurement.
{"formula": "MgS", "space_group": "Fm-3m", "property": "the cohesive energy", "method": {"name": "diffusion Monte Carlo on cohesion, starting from the crystal as relaxed in r²SCAN", "program": "QMCPACK 4.4.0; Quantum ESPRESSO 7.5", "as_run": ["QMCPACK calculated the energy by diffusion Monte Carlo, with the nodes of LDA's orbitals, for the structure that r²SCAN relaxed, and moved no atom."], "by_quantity": ["cohesive energy: diffusion Monte Carlo"], "in_general": "Fixed-node diffusion Monte Carlo on LDA's orbitals with ccECP pseudopotentials, extrapolated from two supercells and two time steps, without vibrations or spin–orbit coupling. In our tests this set-up missed twelve simple crystals' measurements without zero-point energy (Goldzak et al., 2022) by 0.05 eV per atom on average and 0.12 at most. r²SCAN's average was 0.06. This set-up missed some compounds of Ti or later groups' metals by up to 0.8. Quantum ESPRESSO gives the crystal's orbitals and size corrections, and QMCPACK its energy. The free atoms are QMCPACK's on PySCF's orbitals, or PySCF's alone for H, Li, Be, Na and Mg. Our own scripts extrapolate the energies.", "caveats": ["The error is that of the walks' statistics and of the extrapolation from two supercells to an endless crystal, with an allowance for the fixed nodes and the pseudopotentials. That allowance, 0.06 eV per atom, mostly cancels between two forms of one formula. But a run scatters by about 0.02, or about its statistical error where that is larger, and such scatter doesn't cancel."]}, "notes": ["QMCPACK calculated the energy by diffusion Monte Carlo, with the nodes of LDA's orbitals, for the structure that r²SCAN relaxed, and moved no atom.", "The error is that of the walks' statistics and of the extrapolation from two supercells to an endless crystal, with an allowance for the fixed nodes and the pseudopotentials. That allowance, 0.06 eV per atom, mostly cancels between two forms of one formula. But a run scatters by about 0.02, or about its statistical error where that is larger, and such scatter doesn't cancel. The statistical error is a chosen aim, which longer walks would lower."], "structure": {"cell": {"a": 5.204}, "sites": [["Mg", "4a", 0, 0, 0], ["S", "4b", 0.5, 0.5, 0.5]], "relaxed_in": "r²SCAN", "starting_structure": "a measured one from the Crystallography Open Database"}, "values": {"cohesive_energy_by_diffusion_Monte_Carlo_in_eV_per_atom": 3.93, "correction_by_diffusion_Monte_Carlo_to_the_cohesive_energy_in_eV_per_atom": -0.08}, "notes_on_the_results": {"notes": ["Cohesive energy by diffusion Monte Carlo: 3.93 ± 0.07 eV per atom, from free atoms with the same pseudopotentials, without zero-point motion.", "r²SCAN itself gives 4.01 eV per atom, so the correction by diffusion Monte Carlo is −0.08 ± 0.07.", "The walks were in supercells of 16 and 60 atoms at a time step of 0.025 Ha⁻¹, and in the smaller at 0.05 too. Their cohesive energies were first corrected in LDA, by +0.029 and −0.021 eV per atom for their k-points, and by −0.358 and −0.096 for their size, after Kwee, Zhang and Krakauer (2008). The extrapolation to an endless crystal then changes the larger's by −0.003, and that to no time step by +0.004. The walks' statistics alone give an error of 0.012. In our tests this set-up bound four binary compounds of Mg or Al too weakly, by 0.05 to 0.12 eV per atom, so the cohesive energy of MgS may be too low by about that much."], "on_the_method": {"caveats": ["The walks' statistics alone give an error of 0.012. In our tests this set-up bound four binary compounds of Mg or Al too weakly, by 0.05 to 0.12 eV per atom, so the cohesive energy of MgS may be too low by about that much."], "uncertainty_of_the_calculation": {"cohesive energy": "0.07 eV per atom"}}}, "run_times": {"this_calculation": ["Quantum ESPRESSO, LDA ground states without and with the KZK finite-size correction (2 atoms, 288 k-points, 110 Ry cutoff): 8 s on 16 vCPUs (AMD EPYC)."]}}